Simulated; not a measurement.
{"formula": "HfNi4As2", "space_group": "P4_2/mnm", "property": "phonon-limited electrical resistivity", "method": {"name": "Harmonic phonons and their coupling to the electrons by linear response in r²SCAN, without spin–orbit coupling, and then the Boltzmann equation, whose result our own script scales to the converged plasma energy", "program": "dft", "known_error": "In our tests it gave 0.35 to 1.6 times the measured resistivities of 37 compounds, and typically 0.85 times."}, "notes": ["The mesh of phonons stands for a supercell 12 Å wide. The electrons' smearing of 0.4 eV, with which the phonons were calculated, can hide a weak charge-density wave. For the sums over the Fermi surface, the phonons and their coupling were interpolated onto a much denser mesh.", "The resistivity that is given without an axis is the inverse of the conductivity's mean over directions, the mean free path is a mean too, and the plasma energy a root mean square.", "Spin fluctuations are left out, and if they are strong here they would add to the resistivity.", "In our tests on 20 superconductors, λ in r²SCAN was typically 1.5 times the value inferred from experiment."], "caution": "Some of these results are doubtful; see the notes after them.", "values": {"resistivity_300K_microohm_cm": 48, "resistivity_by_axis_300K_microohm_cm": {"a": 59, "c": 35}, "resistivity_rise_300K_percent_per_K": 0.36, "resistivity_77K_microohm_cm": 8.0, "resistivity_of_8nm_wire_along_best_of_three_axes_300K_microohm_cm": 44, "current_weighted_mean_free_path_300K_nm": 2.9, "drude_lifetime_300K_fs": 8.8, "electronic_thermal_conductivity_by_wiedemann_franz_300K_W_per_m_K": 15, "plasma_energy_eV": 3.4, "plasma_energy_by_axis_eV": {"a": 3.1, "c": 3.9}, "root_mean_square_fermi_speed_1e6_m_per_s": 0.26, "states_of_both_spins_at_fermi_level_per_eV_per_atom": 0.88, "electron_phonon_coupling_lambda": 0.45, "transport_electron_phonon_coupling": 0.47, "phonon_energy_below_which_half_of_the_transport_coupling_lies_meV": 15, "phonon_energy_below_which_half_of_the_resistivity_at_77K_lies_meV": 12}, "structure": {"cell": {"a": 7.003, "c": 3.716}, "sites": [["Hf", "2a", 0, 0, 0], ["Ni", "8i", 0.1564, 0.5899, 0], ["As", "4f", 0.2833, 0.2833, 0]], "relaxed_in": "r²SCAN", "starting_structure": "a calculated one from the Materials Project"}, "ground_state": {"method": "r²SCAN", "program": "dft", "energy_above_hull_meV_per_atom": 12, "magnetic_order": "none"}, "notes_on_the_results": {"notes": ["In μΩ cm, the resistivity is 1207 times the transport coupling, λ_tr, over the square of the plasma energy in eV, times 0.96 for how fully 300 K excites the phonons, and times 1.02 for the rest: the current favours the states that scatter least, and the bands change within kT of the Fermi level. The rise with temperature and the value at 77 K are by Ziman's formula, which at 77 K lay 10 to 80% above the full Boltzmann equation in our tests.", "The mean free path is so short that a real crystal's resistivity would begin to saturate, below the value given. The wire is a square one along c, the best of three directions at right angles, whose walls scatter every electron diffusely. Wires in other directions may differ: in our two tests on cubic metals, they gave up to 7% more in NiAl, and about twice as much in ReO₃.", "The mean free path isn't scaled to the converged plasma energy, and its convergence with the mesh for the Fermi surface wasn't checked. With an eighth of the points on the mesh for the Fermi surface, the resistivity comes out within 1%, and the wire's differs by 1%. The full mesh's density of states is within 3% of the converged one. The phonons' own mesh wasn't refined. At q = (0.5, 0, 0) and q = (0.5, 0, 0.5) in the reciprocal axes of the cell that is given, where a distortion would double the primitive cell, the phonons are merely interpolated, so an instability there could be missed."]}, "run_times": {"this_property": ["r²SCAN single point, 2 runs (14 atoms): 10 s (48 k-points) and 39 s (450 k-points) on 4 vCPUs (Intel Xeon).", "r²SCAN relaxation (14 atoms, 216 k-points, 3 steps): 7 s on 16 vCPUs (Intel Xeon).", "r²SCAN DFPT electron–phonon coupling with its ground state, Boltzmann resistivity and Eliashberg equations (14 atoms, 216 k-points, 8-point q-mesh, 4,096-point fine k- and q-mesh): 68 min on 60 vCPUs (Intel Xeon).", "Together these used 68 vCPU-hours."]}}